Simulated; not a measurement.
{"formula": "C12H12BF2N3O", "space_group": "P-1", "property": "orbital make-up of the electronic states", "method": {"name": "r²SCAN+rVV10, with Löwdin's projections of the states", "program": "our DFT code", "known_error": "In our tests on 61 crystals, our DFT code and VASP agreed within 0.05 eV on a centre and 1 point on a share nine times in ten, but another choice of orbitals often changes a share by 10 to 60% of itself, and typically moves a centre by 0.1 eV, or by 0.3 for an early metal's d and 0.7 for a metal's p."}, "notes": ["Our DFT code projects the states on free atoms' orbitals, made orthogonal by Löwdin's method, and our own script averages over energy, so counts and shares are approximate.", "A shell's centre is the mean energy of the middle 80% of its filled states, over all its element's atoms, and its marks are the means around their 10% and 90% points. Its count includes its share of the bonds, so a formally empty shell has one too.", "What a shell has below the lowest energy that is counted, as in the 2s bands of N, O and F, is left out, so its count can be short.", "Energies are from the valence-band top, and states are counted down to −12 eV. A shell may have gaps between its marks, so its centre is a mean and needn't be a level. Weight in a distant band can pull a mark far out, and the centre too.", "The shares of the highest filled and the lowest empty state are means over any states that are degenerate with them. Those within 0.3 eV can differ, since a flatter band nearby can outweigh that state.", "The rest of the states lies in shells that aren't named, such as most elements' outer s, or in no orbital, as between the atoms.", "The remaining notes are on the crystal's structure and ground state.", "In a crystal of molecules, the gap in r²SCAN+rVV10 was typically 35 to 45% narrower than by G₀W₀ in our tests."], "values": {"filled_shells": {"C 2p": {"electrons_per_atom": 2.7, "centre_eV": -4.76, "lower_mark_eV": -8.9, "upper_mark_eV": -1.5}, "H 1s": {"electrons_per_atom": 0.7, "centre_eV": -4.81, "lower_mark_eV": -9.1, "upper_mark_eV": -2.8}, "B 2p": {"electrons_per_atom": 1.0, "centre_eV": -6.88, "lower_mark_eV": -9.7, "upper_mark_eV": -3.8}, "O 2p": {"electrons_per_atom": 4.6, "centre_eV": -4.68, "lower_mark_eV": -9.8, "upper_mark_eV": -1.4}, "N 2p": {"electrons_per_atom": 3.6, "centre_eV": -3.95, "lower_mark_eV": -9.8, "upper_mark_eV": -0.6}, "F 2p": {"electrons_per_atom": 5.5, "centre_eV": -4.34, "lower_mark_eV": -7.0, "upper_mark_eV": -2.7}}, "shares_within_0.3_eV_of_the_valence_band_top_percent": {"C 2p": 68, "N 2p": 20, "O 2p": 7, "H 1s": 3, "F 2p": 1, "the rest": 1}, "shares_within_0.3_eV_of_the_conduction_band_bottom_percent": {"C 2p": 73, "N 2p": 16, "O 2p": 4, "H 1s": 4, "the rest": 2}, "shares_of_the_highest_filled_state_percent": {"C 2p": 68, "N 2p": 19, "O 2p": 9, "H 1s": 2, "F 2p": 1, "the rest": 1}, "shares_of_the_lowest_empty_state_percent": {"C 2p": 68, "N 2p": 20, "H 1s": 5, "O 2p": 4, "the rest": 2}}, "structure": {"cell": {"a": 7.268, "b": 8.013, "c": 10.159, "alpha": 94.01, "beta": 107.85, "gamma": 94.56}, "sites": [["C", "2i", 0.0002, 0.3418, 0.17], ["C", "2i", 0.0143, 0.4843, 0.8411], ["C", "2i", 0.1761, 0.2854, 0.2292], ["C", "2i", 0.1842, 0.2152, 0.5754], ["C", "2i", 0.2158, 0.2784, 0.9139], ["C", "2i", 0.3154, 0.5214, 0.6093], ["C", "2i", 0.3273, 0.5738, 0.2693], ["C", "2i", 0.3454, 0.4003, 0.2812], ["C", "2i", 0.3481, 0.3524, 0.6259], ["C", "2i", 0.4118, 0.2255, 0.9762], ["C", "2i", 0.4329, 0.8274, 0.6366], ["C", "2i", 0.4665, 0.6481, 0.6551], ["H", "2i", 0.0434, 0.2634, 0.5569], ["H", "2i", 0.1317, 0.7429, 0.8731], ["H", "2i", 0.1978, 0.1224, 0.6504], ["H", "2i", 0.1868, 0.1522, 0.2362], ["H", "2i", 0.1686, 0.552, 0.5612], ["H", "2i", 0.187, 0.1481, 0.4785], ["H", "2i", 0.2778, 0.8407, 0.6049], ["H", "2i", 0.4035, 0.1243, 0.0412], ["H", "2i", 0.4631, 0.1751, 0.8923], ["H", "2i", 0.5066, 0.912, 0.7301], ["H", "2i", 0.4875, 0.8713, 0.5546], ["H", "2i", 0.5147, 0.332, 0.0329], ["B", "2i", 0.1297, 0.8213, 0.1988], ["O", "2i", 0.0763, 0.1558, 0.8697], ["N", "2i", 0.1471, 0.6274, 0.2084], ["N", "2i", 0.1938, 0.4378, 0.9031], ["N", "2i", 0.4766, 0.694, 0.3146], ["F", "2i", 0.1846, 0.9058, 0.3308], ["F", "2i", 0.2357, 0.8873, 0.1188]], "relaxed_in": "r²SCAN+rVV10", "starting_structure": "a measured one from the Crystallography Open Database"}, "ground_state": {"method": "r²SCAN+rVV10", "program": "our DFT code", "energy_above_hull_meV_per_atom": 168, "magnetic_order": "none"}, "notes_on_the_results": {"notes": ["The remaining notes are on the crystal's structure and ground state.", "Its volume ends 5% smaller than in the measured structure from which it began. The calculation leaves out thermal and zero-point expansion."]}, "run_times": {"this_property": ["Our DFT code, r²SCAN+rVV10 single point with density of states (62 atoms, 48 k-points, 336-point k-mesh for the density of states): 2.3 min on 16 vCPUs (AMD EPYC)."]}}